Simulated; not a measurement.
{"formula": "CoCl2", "space_group": "R-3m", "property": "the electronic and static permittivities, Born charges and optical vibrations at Γ", "method": {"name": "a repeat of the dielectric response, starting from the crystal as relaxed in r²SCAN+U+rVV10 (U = 2.3 eV on Co)", "program": "VASP 6.6.1", "run_in": "PBEsol+U", "the_first_calculation_was_run_in": "PBEsol+U", "as_run": ["VASP calculated the response to a field by perturbation theory, and the vibrations at Γ from displacements in PBEsol+U, for the crystal as our DFT code relaxed it, in its magnetic order."], "by_quantity": ["birefringence: PBEsol+U, of the electrons alone, at long wavelengths, on the crystal relaxed again in that; in size", "electronic permittivity, static permittivity: PBEsol+U, on the crystal relaxed again in that", "refractive index: PBEsol+U, of the electrons alone, at long wavelengths, on the crystal relaxed again in that"], "the_first_calculation_in_general": "Perturbation theory gives the electronic permittivity and Born charges, without dispersion corrections. Where it can't take the ground state's functional, the crystal is relaxed in another. Harmonic vibrations give the ions' part. Against measurements, r²SCAN's electronic permittivity was typically 5% off (HSE06's 2%), at worst 31% high or 66% low, and the top frequency 3%. Across 120 crystals, r²SCAN's static permittivity was typically 4% off below 20, and 21% above. Our DFT code gives the electrons' response and force constants. A repeat uses VASP. Our own scripts take slopes where VASP gives only forces or Berry phases, impose symmetry and sum rules, find the modes, and apply Gonze and Lee's formulas.", "caveats": ["VASP's response to a field is on a fixed k-mesh, and unlike our DFT code's has no test of its own error."]}, "notes": ["VASP calculated the response to a field by perturbation theory, and the vibrations at Γ from displacements in PBEsol+U, for the crystal as our DFT code relaxed it, in its magnetic order.", "VASP's response to a field is on a fixed k-mesh, and unlike our DFT code's has no test of its own error."], "structure": {"cell": {"a": 3.555, "c": 17.177}, "sites": [["Co", "3a", 0, 0, 0], ["Cl", "6c", 0, 0, 0.2559]], "relaxed_in": "r²SCAN+U+rVV10 (U = 2.3 eV on Co)", "starting_structure": "a measured one from the Crystallography Open Database"}, "values": {"electronic_permittivity": 3.58, "static_permittivity": 5.3, "refractive_index": 1.892, "birefringence": 0.322, "lowest_optical_vibration_at_Γ_in_cm⁻¹": 166, "highest_vibration_at_Γ_without_the_longitudinal_shift_in_cm⁻¹": 251, "highest_vibration_at_Γ_with_the_longitudinal_shift_in_cm⁻¹": 284}, "notes_on_the_results": {"notes": ["Electronic permittivity ε∞, with the ions held: 3.98 in the plane of a and b and 2.79 along c, with a mean of 3.58. Well below the gap and above the vibrations, the mean gives a refractive index of 1.892, and the birefringence is 0.322, with the lower index for a field along c.", "Born charges in e, as means over directions: Co +1.86 (principal values +1.06, +2.26 and +2.26), Cl −0.93 (principal values −1.13, −1.13 and −0.53).", "Static permittivity, with the ions free and the cell held: 6.29 in the plane of a and b and 3.21 along c, with a mean of 5.26. Of the 1.68 that the ions add to the mean, 1.54 comes from the vibration at 226 cm⁻¹ (kinetic energy 55% Co and 45% Cl) and 0.14 from that at 251 cm⁻¹ (55% Co and 45% Cl). The polar vibrations' mean frequency, weighted by what each adds and taken over inverse squares, is 227 cm⁻¹.", "Optical vibrations at Γ, without the longitudinal shift, in cm⁻¹: 166 (×2), 226* (×2), 243, 251*. Those marked * are infrared-active. The lowest one's kinetic energy is 100% Cl, and the highest one's 55% Co and 45% Cl. With the field that a long polar wave brings, the highest frequency in any direction is 284 cm⁻¹."]}, "run_times": {"this_calculation": ["VASP, PBEsol+U DFPT permittivity and Born charges with their ground state (6 atoms, 289 k-points, spin-polarised): 11 min on 16 vCPUs (Intel Xeon).", "VASP, PBEsol+U forces in one displaced cell for Γ phonons, 3 runs (6 atoms, 128 k-points, spin-polarised): 86 s to 2.3 min each on 16 vCPUs, summing to 5.3 min.", "Together these used 4.4 vCPU-hours."]}}